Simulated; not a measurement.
{"formula": "SrRh", "space_group": "Pnma", "property": "a calculation that gave no result", "of": {"calculation": "magnetocrystalline anisotropy", "settings": {"functional": "r2SCAN", "self-consistent": false}}, "method": {"name": "magnetocrystalline anisotropy, for the crystal as relaxed in r²SCAN", "program": "dft"}, "caution": "The crystal's structure or ground state is in some doubt; see the notes after the results.", "structure": {"cell": {"a": 8.5, "b": 4.511, "c": 5.717}, "sites": [["Sr", "4c", 0.1797, 0.25, 0.0913], ["Rh", "4c", 0.0218, 0.25, 0.5698]], "relaxed_in": "r²SCAN", "starting_structure": "a calculated one, made by putting other elements into a structure from the Materials Project or the Crystallography Open Database and relaxing it with the learned potential PET-OMat"}, "ground_state": {"method": "r²SCAN", "program": "dft", "energy_above_hull_meV_per_atom": 2, "magnetic_order": "antiferromagnetic", "kind_of_order_is_decided_in_this_method": false}, "notes_on_the_results": {"notes": ["The anisotropy is not settled, since the spins' response to spin–orbit coupling could not be solved.", "The remaining notes are on the crystal's structure and ground state.", "The magnetic order is undecided, since the lowest states are too close to rank with confidence. DFT often gives a metal weak moments that the real one lacks, so this one's may not be real."]}, "run_times": {"this_calculation": ["r²SCAN single point with force-theorem magnetic anisotropy, stopped by an error (16 atoms, 120 k-points, spin-polarised): 2.4 min on 16 vCPUs (AMD EPYC)."]}}